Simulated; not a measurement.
{"formula": "MgO", "space_group": "Fm-3m", "property": "relaxed structure and ground state", "method": {"name": "vdW-DF3-opt2", "program": "VASP 6.6.1", "in_general": "The crystal is relaxed with density functional theory in VASP, a plane-wave PAW code, using vdW-DF3-opt2, a nonlocal van der Waals functional, with spin. DFT starts from a learned potential's guess (PET-MAD or PET-OMat) where that lies near the starting structure, and from the starting structure too where the guess goes far. A few collinear magnetic orders are tried wherever a moment survives, and the relaxation keeps the starting symmetry unless such an order lowers it. All this is at 0 K, for perfectly ordered crystals, without zero-point energy, spin–orbit coupling or a Hubbard U. VASP gives the energies, forces and stresses, and our own optimiser moves the atoms and the cell, with the stress corrected for the finite cutoff."}, "structure": {"cell": {"a": 4.222}, "sites": [["Mg", "4a", 0, 0, 0], ["O", "4b", 0.5, 0.5, 0.5]], "relaxed_in": "vdW-DF3-opt2", "starting_structure": "a measured one from the Crystallography Open Database", "before_relaxation": {"space_group": "Fm-3m", "cell": {"a": 4.212}, "sites": [["Mg", "4a", 0, 0, 0], ["O", "4b", 0.5, 0.5, 0.5]]}}, "values": {"volume_Å3_per_atom": 9.41, "density_g_per_cm3": 3.56, "formation_energy_eV_per_atom": -2.927, "band_gap_eV": 4.73, "least_direct_gap_eV": 4.73, "magnetic_order": "none"}, "measured": ["Measured at 298 K: a = 4.212 Å (Fiquet et al., Physics and Chemistry of Minerals, 1999; COD 9006768). The relaxed volume is 0.7% larger."], "notes_on_the_results": {"notes": ["Relaxed MgO: space group Fm-3m, 2 atoms in the primitive cell, 9.41 Å³ per atom, 3.56 g/cm³", "Neighbours: Mg has 6 O at 2.11 Å [MgO₆ octahedron]. O has 6 Mg at 2.11 Å. The shortest Mg–Mg distance is 2.99 Å.", "Formation energy: −2.927 eV per atom, from hcp Mg (space group P6_3/mmc) and O₂ molecules.", "Magnetism: no moments survive from a start with parallel spins.", "Band gap (vdW-DF3-opt2): 4.73 eV, direct, at Γ."]}, "run_times": {"this_calculation": ["VASP, vdW-DF3-opt2 single point, 2 runs (2 atoms): 8 s (6×6×6 k-mesh, spin-polarised, light settings) and 9 s (10×10×10 k-mesh) on 16 vCPUs (AMD EPYC).", "The learned potential PET-OMat, finite-difference Hessian to precondition DFT's relaxation (2 atoms): 10 s on 4 vCPUs (AMD EPYC).", "VASP, vdW-DF3-opt2 relaxation (2 atoms, 6×6×6 k-mesh, 3 steps): 15 s on 16 vCPUs (AMD EPYC).", "VASP, vdW-DF3-opt2 single point with band energies (2 atoms, 8×8×8 k-mesh, bands at 110 k-points): 18 s on 16 vCPUs (AMD EPYC).", "Together these used 14 vCPU-minutes."]}}